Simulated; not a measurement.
{"title": "Diffusion of Zr through WC, by W vacancies", "series": ["Guests in WC, on the W site", "Zr in conducting carbides, on a metal's site"], "method": "Plane-wave PAW DFT in our DFT code, in a neutral periodic cell of the ideal crystal, of fixed size, at 0 K, with no zero-point energy or spin–orbit coupling. The learned potential PET-OMat-S 1.0 proposed starting structures, and gives none of the values. r²SCAN relaxed them with quicker settings: a 2×2×2 k-mesh, a smearing of 0.2 eV, coarser grids, larger cores for a host's late metals, and plane waves that fade out around 390 eV. r²SCAN's energies are single points at those structures, on a 6×6×6 mesh (interpolated from a coarser one) with that cutoff at 390 eV and a search for lower electronic and magnetic states, and are extrapolated from a smearing of 0.1 eV to none. PBEsol, RPBE and optB86b-vdW gave single points on the coarse mesh, with spin only where r²SCAN has moments and with those structures stretched to each one's own lattice, and take r²SCAN's correction for the mesh.", "search": "The potential found 22 forms and tried 133 paths between them. r²SCAN then made 23 relaxations, screened the saddles that could matter by single points, and made 13 climbing-image elastic bands, from bent starts. No saddle's vibrations were calculated. The search allows one vacancy, within 5.2 Å of the guest, and at most one host atom on a wrong site, so it leaves out clusters of vacancies. This is diffusion through the perfect lattice, while in a real film grain boundaries are often much faster.", "definitions": "The migration barrier is the highest saddle of the lowest path found on which the guest can travel without end, over the defect's lowest form. The pair has to travel as a whole, so the vacancy must also get round the guest, or leave it and come back. A binding energy is positive where the two attract. The activation energies are the highest saddle over the lone guest on its site, with and without the cost of making the vacancy, and hold at low temperature while few guests are paired. But where a vacancy costs less than the binding energy, most guests on these sites are paired in equilibrium, so the one with equilibrium vacancies counts from the pair, and equals the migration barrier. Clusters aren't allowed for. A guest that prefers another sort of site has to pay that difference too. A removed host atom goes to a reservoir at either of two limits. Each is where the host meets that pure element (body-centred cubic W; diamond) or, if that comes first, where the other element's vacancies cost nothing. Each method has its own limits, which are named as in r²SCAN. These are outer bounds, which ignore antisites, the host's other compounds and any that the guest would form. A relaxation volume is by how much the defect would swell the crystal at a fixed shape (which the bulk modulus also assumes), and directions are on the conventional cell's three axes.", "known_errors": "Against measurements, the main method's activation energies with equilibrium vacancies, taken at a pure element's chemical potential or midway between the two and not at these records' narrower limits, were 51% off on average (2.25 eV, and at worst 101% too high, for Mo in MoSi₂) for 10 cases in TiC, ZrC, NbC, NiAl, MoSi₂, TiSi₂, CoSi₂ and TiN, and 9 were too high. That misses our mark for the values. The other functionals erred alike. The cell's size and the search's limits explain a part. The rest, which wasn't tested, is probably that real samples are off stoichiometry, and diffuse by clusters of defects or along boundaries. So diffusion in a real film may be many decades faster. The barrier wasn't checked apart from the other terms. In tests, a final mesh 1.6 times as dense moved 9 barriers by 0.01 eV on average (0.4% of their size, and 0.03 eV at most), and 21 vacancies' formation energies by 0.03 eV on average (1.4% of their size, and 0.13 eV at most). Cells of twice the size moved 14 barriers by 0.09 eV on average (3.0% of their size, and 0.39 eV at most), and 12 vacancies' formation energies by 0.07 eV on average (2.3% of their size, and 0.29 eV at most). VASP in our DFT code's place moved 7 barriers by 0.01 eV on average (0.3% of their size, and 0.02 eV at most), and 4 vacancies' formation energies by 0.01 eV on average (0.3% of their size, and 0.02 eV at most). The search can miss a lower path or form. Of 53 routes that a test searched again, twice as hard and with other potentials, 4 ended with a saddle or a resting form over 0.1 eV lower, and 2 with one that much higher, by up to 23% of the barrier. Binding energies are less sure in proportion. The denser mesh moved 7 of them by 0.03 eV on average (9% of their size, and 0.06 eV at most), and the larger cells moved 10 by 0.04 eV (10%, and 0.14 eV at most).", "doubts": ["Some of these results are doubtful; see the notes after them."], "host": {"name": "WC", "structure": "WC type", "space_group": "P-6m2 (187)", "r²SCAN lattice constants, Å": [2.913, 2.913, 2.836], "r²SCAN bulk modulus, GPa": 404, "supercell": "128 sites, at least 11.34 Å from their images", "formation energy, eV per atom": {"r²SCAN": -0.23, "PBEsol": -0.25, "RPBE": -0.2, "optB86b-vdW": -0.25}, "r²SCAN mean Bader charges, e": {"W": 1.49, "C": -1.49}, "r²SCAN chemical potentials, in eV from the pure elements'": {"W-rich": {"W": 0.0, "C": -0.46}, "C-rich": {"W": -0.46, "C": 0.0}}}, "values": {"migration barrier, eV": {"r²SCAN": 3.91, "PBEsol": 3.98, "RPBE": 3.79, "optB86b-vdW": 3.9}, "vacancy's formation energy, eV": {"against pure W": {"r²SCAN": 6.5, "PBEsol": 6.75, "RPBE": 6.06, "optB86b-vdW": 6.54}, "W-rich": {"r²SCAN": 6.5, "PBEsol": 6.75, "RPBE": 6.06, "optB86b-vdW": 6.54}, "C-rich": {"r²SCAN": 6.04, "PBEsol": 6.26, "RPBE": 5.66, "optB86b-vdW": 6.05}}, "activation energy with equilibrium vacancies, eV": {"W-rich": {"r²SCAN": 9.7, "PBEsol": 10.1, "RPBE": 9.21, "optB86b-vdW": 9.82}, "C-rich": {"r²SCAN": 9.24, "PBEsol": 9.6, "RPBE": 8.81, "optB86b-vdW": 9.33}}, "binding energy of the lowest pair, eV": {"r²SCAN": 0.71, "PBEsol": 0.64, "RPBE": 0.65, "optB86b-vdW": 0.62}, "activation energy at a fixed concentration of vacancies, eV": {"r²SCAN": 3.2, "PBEsol": 3.34, "RPBE": 3.15, "optB86b-vdW": 3.28}, "r²SCAN binding energy of a pair 5.05 Å apart, partly with the quicker settings, eV": 0.25, "the path's highest hop that moves the guest": {"in which": "the guest moves 2.71 Å", "its top over the lowest pair, eV": {"r²SCAN": 1.94, "PBEsol": 2.02, "RPBE": 1.92, "optB86b-vdW": 2.0}}, "directions": "That barrier is for travel within the (0 0 1) plane or any equivalent. A vacancy that goes further than 5.2 Å from the guest wasn't tried, and might open more directions at that barrier.", "migration barrier in all three dimensions (an upper bound), eV": {"r²SCAN": 3.95, "PBEsol": 3.98, "RPBE": 3.79, "optB86b-vdW": 3.9}, "agreement": "r²SCAN, PBEsol, RPBE and optB86b-vdW put the migration barrier from 3.79 to 3.98 eV, a spread of 5% of r²SCAN's value."}, "rates": {"about": "Each is log₁₀ of a rate in s⁻¹, as ν exp(−E/kT) with that functional's energy. ν is 3.6 THz, the frequency in a sine-shaped well of the limiting hop's r²SCAN height, length and mass. That leaves out the entropy and the number of equivalent hops, which can add two or more decades, and an error of 0.1 eV is 0.75 decades at 400 °C.", "one pair's passages over the highest saddle": {"100 °C": {"r²SCAN": -40.3, "PBEsol": -41.2, "RPBE": -38.7, "optB86b-vdW": -40.1}, "400 °C": {"r²SCAN": -16.7, "PBEsol": -17.3, "RPBE": -15.9, "optB86b-vdW": -16.7}, "800 °C": {"r²SCAN": -5.8, "PBEsol": -6.1, "RPBE": -5.3, "optB86b-vdW": -5.8}}}, "the lowest form, in r²SCAN": {"form": "The guest is on a site of W, 0.1 Å from its centre. Empty site: W (2.8 Å from the guest).", "guest's nearest atoms' distances, Å": {"C": [2.23, 2.23, 2.29, 2.29, 2.32, 2.32], "W": [2.84, 2.85, 2.85]}, "guest's Bader charge, e": 1.87, "guest's Bader volume, Å³": 10.7, "guest's moment, μB": 0.0, "relaxation volume, Å³": 2.7, "atoms around the guest (x y z from it, Å)": "C 1.32 -0.94 -1.53; C 1.32 -0.94 1.53; C -0.10 1.76 1.47; C -0.10 1.76 -1.47; C -1.58 -0.85 -1.46; C -1.58 -0.85 1.46; W 1.35 -2.50 0.00; W -0.10 0.00 -2.84; W -0.10 0.00 2.84; W 1.39 2.58 0.00; W -1.56 -2.52 0.00; W -1.56 2.55 0.00; W -3.02 0.01 0.00"}, "the highest saddle, in r²SCAN": {"on a hop in which": "an atom of W moves 2.84 Å", "that atom's nearest atoms' distances, Å": {"C": [1.96, 1.96, 2.43, 2.43, 2.48, 2.49], "W": [2.47]}, "guest's nearest atoms' distances, Å": {"C": [2.23, 2.23, 2.29, 2.29, 2.32, 2.32], "W": [2.85, 2.85, 2.85]}, "guest's Bader charge, e": 1.87, "guest's Bader volume, Å³": 10.6, "guest's moment, μB": 0.0, "relaxation volume, Å³": 5.3, "atoms around the guest (x y z from it, Å)": "C 1.29 -0.96 -1.54; C 1.29 -0.96 1.54; C -0.13 1.76 1.46; C -0.13 1.76 -1.46; C -1.57 -0.86 -1.47; C -1.57 -0.86 1.47; W -0.12 0.00 -2.85; W -0.12 -0.01 2.85; W 1.34 -2.52 0.00; W 1.31 2.61 0.00; W -1.56 -2.53 0.00; W -2.98 0.00 0.00; W -1.59 2.55 0.00"}, "path": {"about": "Energies here are r²SCAN's with the quicker settings, over form A, which is the lowest with the final ones. These hops can be repeated without end, and each round advances the guest by 2.52 Å along [1 -1 0] on average.", "forms": {"A": {"energy, eV": 0.0, "form": "The guest is on a site of W, 0.1 Å from its centre. Empty site: W (2.8 Å from the guest)."}, "B": {"energy, eV": 0.46, "form": "The guest is on a site of W, 0.01 Å from its centre. Empty site: W (5.0 Å from the guest)."}}, "hops": [{"from": "A", "to": "B", "in which": "an atom of W moves 2.84 Å", "top, eV": 3.9}, {"from": "B", "to": "A", "in which": "an atom of W moves 2.84 Å", "top, eV": 3.9}, {"from": "A", "to": "A", "in which": "an atom of W moves 2.9 Å", "top, eV": 3.64}, {"from": "A", "to": "A", "in which": "the guest moves 2.71 Å", "top, eV": 1.89}]}, "notes_on_the_results": {"doubts": ["In r²SCAN the guest and a vacancy on the W sites still attract by 0.25 eV when 5.05 Å apart. If that comes from the cell's size, that site's solution, binding and activation energies are off by up to as much."]}, "run_times": ["r²SCAN relaxation of the perfect supercell, in our DFT code (128 atoms): 47 s on 16 vCPUs (AMD EPYC).", "r²SCAN single points at the full cutoff, on the fine mesh with a search for lower electronic states, and on the coarse mesh, in our DFT code, 2 runs (127 to 128 atoms): 577 to 744 s each on 16 vCPUs (AMD EPYC).", "single points in PBEsol, RPBE, optB86b-vdW, in our DFT code, 2 runs (127 to 128 atoms): 96 to 97 s each on 8 vCPUs (AMD EPYC).", "relaxations of a reference crystal or molecule in each functional, in our DFT code, 8 runs (1 to 8 atoms): 4 to 17 s each on 8 vCPUs (AMD EPYC).", "a search for forms and paths with the learned potential PET-OMat-S 1.0, which only proposes structures (127 atoms): 1,724 s on 8 vCPUs (AMD EPYC).", "a stretch of the search for the lowest path, which is many r²SCAN relaxations and elastic bands, in our DFT code (127 atoms): 313 s on one H100.", "r²SCAN single points at the full cutoff, on the fine mesh with a search for lower electronic states, and on the coarse mesh, in our DFT code, 7 runs (127 to 128 atoms): 27 to 35 s each on one H100.", "single points in PBEsol, RPBE, optB86b-vdW, in our DFT code, 2 runs (127 to 128 atoms): 10 to 30 s each on one H100.", "a search for single sites' forms with the learned potential PET-OMat-S 1.0, which only proposes structures, 2 runs (127 to 128 atoms): 70 to 351 s each on 4 vCPUs (AMD EPYC).", "r²SCAN relaxations of one site, in our DFT code, 2 runs (127 to 128 atoms): 47 to 112 s each on 8 vCPUs (AMD EPYC, Intel Xeon 6975P-C)."]}